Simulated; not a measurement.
{"formula": "Ca2Sn", "space_group": "Pnma", "property": "point defect", "of": {"defect": "Sn vacancy"}, "method": {"name": "HSE06 supercell at one k-point, with the atoms held where r²SCAN left them after a search in PBEsol, and corrected for its size", "program": "VASP 6.6.1, with our DFT code for the band gap and the permittivities, our DFT code for the step to the valence-band top, and pydefect 0.10.1 for the correction", "known_error": "Seven anion vacancies' levels were 0.5 eV from measured ones on average. Any check of this hybrid's levels against measurement, here or in the notes, used r²SCAN's step from the supercell's highest filled level to the valence-band top. None was repeated with the hybrid's own step, which is used here. That step is calculated in our DFT code, and is taken to be the same in VASP."}, "notes": ["Each charge's spin was chosen at a k-point that splits degenerate levels, and in PBEsol unless another came close there, so a higher one may be the true one."], "caution": "Some of these results are doubtful; see the notes after them.", "values": {"host_band_gap_eV": 0.39, "stable_charges": [2, 1, 0], "further_charges_may_be_stable": true, "transition_levels": [{"charges": "+2/+1", "above_valence_band_eV": 0.12, "below_conduction_band_eV": 0.28}, {"charges": "+1/0", "above_valence_band_eV": 0.35, "below_conduction_band_eV": 0.04}]}, "structure": {"cell": {"a": 7.926, "b": 5.067, "c": 9.532}, "sites": [["Ca", "4c", 0.0216, 0.25, 0.1839], ["Ca", "4c", 0.1574, 0.25, 0.5715], ["Sn", "4c", 0.2508, 0.25, 0.8921]], "relaxed_in": "r²SCAN", "starting_structure": "a calculated one from the Materials Project"}, "ground_state": {"method": "r²SCAN", "program": "our DFT code", "energy_above_hull_meV_per_atom": 0, "magnetic_order": "none"}, "notes_on_the_results": {"notes": ["Charges from +4 to 0 were calculated, in a supercell of 48 atoms whose images lie 12.4 Å apart. There, at one mean-value k-point, away from Γ, VASP relaxed twelve defect structures with PBEsol, and then, with r²SCAN, the best at each charge that the defect held. A relaxation stops, often at its first step in the second functional, once it is predicted to gain under 4 meV more in the first or 8 meV in the second, and that gain is counted. One that runs out of steps may have up to 50 meV left. The size correction (after Kumagai and Oba) uses a static permittivity of 22 to 26 by axis, from our DFT code's perturbation theory with r²SCAN. That functional gives this crystal a direct gap of only 0.31 eV, so the permittivity is a rough one, from a coarse k-mesh that avoids the points of high symmetry.", "VASP then ran HSE06 on three of the defect's structures and on the perfect cell, with the atoms held. Those are the states that were stable in r²SCAN or might become so, and the hybrid hasn't tested any other charge. The valence-band top is the perfect cell's highest level, moved by HSE06's own step from its k-point to the true top, and the gap of 0.4 eV is HSE06's by our DFT code. These values leave out spin–orbit coupling, which hardly changes the ground state's gap. The step from the perfect cell's highest filled level to the valence-band top is 0.23 eV, by two HSE06 runs in our DFT code on r²SCAN's structures: the perfect supercell at its one k-point, and the crystal's own cell on a k-mesh. Having only one k-point shifts that level, usually downwards through the exact exchange, and counting the step from it cancels that error.", "As the Fermi level rises through the gap, the defect's charge goes from +2 to +1, then 0. (+2/+1) lies 0.12 eV above the valence-band top and 0.28 eV below the conduction-band bottom. (+1/0) lies 0.35 eV above the valence-band top and 0.04 eV below the conduction-band bottom. No negative state was found to be stable in the gap.", "Counting from the valence-band top, the study from r²SCAN's energies, in the same gap, has (+1/0) at 0.32 eV.", "At a charge of +2, its 9 nearest Ca (at first 3.14 to 3.69 Å away) move by up to 0.2 Å outwards and 0.2 Å inwards. At a charge of +1, with one unpaired electron and 51% of the atoms' spin on five Ca, its 9 nearest Ca (at first 3.14 to 3.69 Å away) move by up to 0.2 Å outwards and 0.2 Å inwards. At a charge of 0, with two unpaired electrons and 64% of the atoms' spin on eight Ca, its 9 nearest Ca (at first 3.14 to 3.69 Å away) move by up to 0.2 Å outwards and 0.3 Å inwards.", "No run was made at a negative charge, since the search stops where PBEsol shows no level of the defect's own for more electrons, so such a state isn't ruled out. That near the valence-band top, and at so high a charge, (+2/+1) may not lie in the gap at all, given the error of the correction for the cell's size.", "The charge +1 is stable by only 0.11 eV, which is within this method's error, so it may not be stable at all.", "The remaining notes are on the crystal's structure and ground state.", "In r²SCAN, a gap as narrow as this crystal's is often half the real one, or less."]}, "run_times": {"this_property": ["Our DFT code, r²SCAN single point (12 atoms, 45 k-points): 11 s on 4 vCPUs (AMD EPYC).", "Our DFT code, HSE06 single point with band energies (12 atoms, 54 k-points, bands at 3 k-points): 4.5 min on 16 vCPUs (AMD EPYC).", "Our DFT code, r²SCAN single point with band energies (12 atoms, 54 k-points, bands at 4 k-points): 12 s on 4 vCPUs (AMD EPYC).", "Our DFT code, r²SCAN DFPT permittivity and Born charges with their ground state (12 atoms, 45 k-points): 3.5 min on 16 vCPUs (AMD EPYC).", "Our DFT code, r²SCAN DFPT Γ-point phonons with their ground state (12 atoms, 45 k-points): 17 min on 16 vCPUs (AMD EPYC).", "pydefect, finite-size charge corrections, 13 runs: 2 s each on 4 vCPUs (AMD EPYC), summing to 26 s.", "Our DFT code, HSE06 single point of the perfect supercell for the step to the valence-band top (48 atoms, 1 k-point): 19 s on 16 vCPUs (Intel Xeon).", "Our DFT code, HSE06 single point with band edges for the step to the valence-band top (12 atoms, 60 k-points): 20 s on 16 vCPUs (Intel Xeon).", "Its runs, timed or not, include those on the perfect crystal, and the semilocal search for the defect's structures."]}}